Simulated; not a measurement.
{"formula": "Ba4ErRu3O12", "space_group": "Cm", "property": "surface energy and band edges", "of": {"face": "(0 1 0)", "termination": "half a plane of O, with half a plane of O at 0.18 Å and Ba4ErRu3O4 at 1.54 Å beneath it as cut"}, "method": {"name": "r²SCAN on a slab", "program": "our DFT code", "known_error": "Magnets with a gap are untested, and on ten faces of other crystals ionisation energies were on average 0.8 eV too low in r²SCAN and 0.4 eV off in HSE06, and up to 1.7 and 1.1 too low."}, "notes": ["The slab was started in the crystal's magnetic order, and no other was tried at the face.", "The moments are sizes, for each element's outermost atoms, however deep those lie. Each is within a sphere whose radius is about 0.4 of its atom's shortest bond, so a change in that bond at the face changes the value by that alone.", "The cut isn't flat, but goes round some atoms.", "The cut breaks 28.5 Ba–O (2.86 to 3.06 Å) and 4.1 Ru–O (1.92 Å) bonds per nm², for the two new faces together.", "The slab's atoms weren't shaken in DFT, so any distortion that orders the orbitals at the face may have been missed. In our tests with a U on six faces whose ions have a choice of orbitals, shaking lowered two surface energies, by 12 and 23%.", "The band edges leave out the 4f levels of Er, which may really lie in the gap and set the ionisation energy or the affinity.", "The slab is bare and stoichiometric. A learned potential (PET-OMat) chose its cut and starting positions, from which r²SCAN relaxed it, with its middle held. A reconstruction may have been missed.", "The remaining notes are on the crystal's structure and ground state.", "The crystal's structure is within 0.1 Å of space group C2/m.", "Er is calculated as trivalent, with its 4f electrons held in the core, so their moment and levels are left out. Its PAW file is pslibrary's, regenerated with an added f projector that was set by agreement with VASP.", "r²SCAN can choose the wrong magnetic order, or give one to a crystal that really has none."], "caution": "Some of these results are doubtful; see the notes after them.", "structure": {"cell": {"a": 10.201, "b": 5.865, "c": 10.196, "beta": 108.93}, "sites": [["Ba", "2a", 0, 0, 0], ["Ba", "2a", 0.1566, 0, 0.4639], ["Ba", "2a", 0.414, 0, 0.2439], ["Ba", "2a", 0.5737, 0, 0.7112], ["Er", "2a", 0.2865, 0, 0.8553], ["Ru", "2a", 0.6971, 0, 0.0945], ["Ru", "2a", 0.7857, 0, 0.3538], ["Ru", "2a", 0.876, 0, 0.6158], ["O", "2a", 0.0717, 0, 0.7168], ["O", "2a", 0.5009, 0, 0.9944], ["O", "2a", 0.6767, 0, 0.4904], ["O", "2a", 0.8966, 0, 0.2194], ["O", "4b", 0.1664, 0.2639, 0.2295], ["O", "4b", 0.2341, 0.2632, 0.9808], ["O", "4b", 0.339, 0.263, 0.7287], ["O", "4b", 0.4078, 0.2695, 0.4801]], "relaxed_in": "r²SCAN", "starting_structure": "a calculated one from the Materials Project", "slab": {"atoms": 120, "thickness_A": 17.6, "surface_cell": {"a": 10.2, "b": 10.2, "gamma": 71.1}}}, "values": {"surface_energy_J_per_m2": 1.3, "ionisation_energy_eV": 4.84, "electron_affinity_eV": 4.45, "gap_at_face_eV": 0.39, "tensile_surface_stress_averaged_over_directions_N_per_m": -0.3, "outer_atoms_move_out_from_slab_middle_A": {"O": -0.44}, "moment_within_spheres_of_topmost_atoms_μB": {"Ru": {"least": 0.56, "greatest": 1.12}}, "their_moment_within_spheres_in_the_crystal_μB": {"Ru": {"least": 0.64, "greatest": 1.29}}}, "ground_state": {"method": "r²SCAN", "program": "our DFT code", "energy_above_hull_meV_per_atom": 5, "magnetic_order_without_4f_moments": "antiferromagnetic", "kind_of_order_is_decided_in_this_method": false}, "notes_on_the_results": {"notes": ["A calculation of the band edges in HSE06 failed.", "The surface stress isn't converged with thickness: a thinner slab gives -0.6 N/m.", "Another cut of this face, which the learned potential puts about as low or lower, wasn't calculated to the end or failed a check.", "The remaining notes are on the crystal's structure and ground state.", "The crystal's relaxation began in space group R-3m with 20 atoms in the primitive cell, and didn't keep that symmetry.", "The magnetic order is undecided, since the states that were compared may fill their orbitals differently.", "Without a U, the gap in r²SCAN of a compound with moments on an open d shell can be several times too narrow.", "The ground state leaves out spin–orbit coupling, which is strong on Ru, and can change or remove the moments, and with them the order and any gap."]}, "run_times": {"this_property": ["The learned potential PET-OMat, first guess at the structure, which DFT may not use (40 atoms): 19 s on 4 vCPUs (AMD EPYC).", "The learned potential PET-OMat, screening and relaxations of candidate slabs, 5 runs: from 8 s (at most 96 atoms) to 11 min (at most 200 atoms, 10 faces) on 16 vCPUs (Intel Xeon), summing to 20 min.", "Our DFT code, r²SCAN single point, 21 runs (spin-polarised): from 71 s (40 atoms, 54 k-points) to 32 min (200 atoms, 9 k-points, cell with vacuum) on 16 vCPUs (Intel Xeon), summing to 4.1 h.", "Our DFT code, r²SCAN relaxation in a fixed cell, 10 runs (spin-polarised, cell with vacuum): from 7.5 min (120 atoms, 9 k-points, 8 steps) to 30 min (160 atoms, 4 k-points, 15 steps) on 16 vCPUs, summing to 2.8 h.", "Our DFT code, r²SCAN relaxation in a fixed cell, 2 runs (240 atoms, 4 k-points, spin-polarised, cell with vacuum, 8 steps): 15 to 21 min each on 32 vCPUs (Intel Xeon).", "Our DFT code, r²SCAN single point with band energies, 6 runs (spin-polarised): from 35 s (40 atoms, 12 k-points, bands at 1 k-point) to 65 min (200 atoms, 9 k-points, bands at 14 k-points, cell with vacuum) on 16 vCPUs (Intel Xeon), summing to 2.3 h.", "Our DFT code, r²SCAN single point with band energies, 2 runs (240 atoms, 6 k-points, bands at 14 k-points, spin-polarised, cell with vacuum): 28 to 39 min each on 32 vCPUs (Intel Xeon).", "Our DFT code, HSE06 single point with band energies (40 atoms, 12 k-points, bands at 1 k-point, spin-polarised): 12 min on 32 vCPUs (Intel Xeon).", "Our DFT code, HSE06 single point, with its SCF unconverged, 2 runs (120 atoms, 4 k-points, spin-polarised, cell with vacuum): 63 to 70 min each on 32 vCPUs (Intel Xeon).", "Our DFT code, HSE06 single point, out of memory, 2 runs (120 atoms, 4 k-points, spin-polarised, cell with vacuum): 2.0 to 3.0 min each on 16 vCPUs (Intel Xeon).", "Our DFT code, HSE06 single point, unfinished, 2 runs (80 atoms, 4 k-points, spin-polarised, cell with vacuum): 5.0 h each on 32 vCPUs (Intel Xeon).", "Together these used 607 vCPU-hours.", "These runs were for 7 cuts of its faces together."]}}